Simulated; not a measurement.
{"step": "HCOOH* → CHOH* + O*", "face": "Pt(111)", "about": "Part of a network of reactions for the thermal atomic layer deposition of Pt on itself. The slab was cut from the crystal at rev-vdW-DF2's lattice (a = 3.954 Å), and is 6.8 Å thick, with its lowest 50% of atoms held. In rev-vdW-DF2's tests of this slab with Cl, CO and an adatom, a finer k-mesh than the energies' moved an energy of adsorption by up to 0.02 eV (1.5%), a wider cell (where the site was the same) by 0.03 eV (1.7%), and more held layers by 0.04 eV (2.7%), where the percentages are of those energies' mean size.", "method": "Plane-wave PAW DFT in our DFT code. rev-vdW-DF2 made the structures and vibrations, from starts that learned potentials proposed, and r²SCAN+rVV10, optB88-vdW and RPBE are single points on those structures. optB88-vdW is close kin to rev-vdW-DF2, so their agreement shows little, and RPBE has no dispersion, so it binds large fragments too weakly. A star marks what is adsorbed. Each fragment is alone in its cell on a clean face, where a film that grows is crowded and rough. Energies are electronic, with no zero-point energy unless they say so. The slab is Pt76, with its lowest 38 atoms held, in a cell of 1.29 nm² by 25 Å, with a dipole correction. Its k-mesh is 2×2 shifted for structures and 3×3 shifted for energies, which are extrapolated from a Gaussian smearing of 0.2 eV. Each energy had a search for lower electronic states. rev-vdW-DF2's also tested for a magnet, and the other methods have spin only where it found one. Wavenumbers are with the slab held still, so by the reduced mass the stretch of a bond to one of its atoms is too low, by up to about half where that atom is much the lighter. Reactants and products are each at their lowest found, and apart, from runs that aren't among those timed here. Free molecules and solids were relaxed in rev-vdW-DF2 too, in cells and meshes of their own, and each method has one cutoff for them and the slab. Atoms count as bonded within 1.22 times the sum of their covalent radii plus 0.1 Å, and hollows of different stacking aren't told apart.", "search": "The learned potential PET-MAD began 18 scans and 40 guesses with the bonds half made, and refined the lowest, which it also tried at 24 other places. Another learned potential climbed from 32 copies of the lowest tops. DFT tried 4 of the lowest paths, and a lower one may exist. Moves between sites and conformers are taken to be faster than the step. One calculator jumped between all these structures, which is the likely cause of any warning on its trajectory's energy.", "known_errors": ["Against 15 barriers of small molecules on Ru, Rh, Ir and NiAl, derived from measurements (three are those of functionals that match molecular beams, one of them RPBE), the mean absolute error was 0.41 eV (46% of the mean size) in rev-vdW-DF2, 0.50 (55%) in r²SCAN+rVV10, 0.35 (39%) in optB88-vdW and 0.16 (18%) in RPBE. On average rev-vdW-DF2 put the 7 from the gas 0.56 eV (77%) too low, the 5 splittings on the surface 0.29 eV (31%) too low and the 3 recombinations 0.28 eV (22%) too high. In rev-vdW-DF2, 29 differences between them of over 0.2 eV (0.87 on average) were 58% off, and 86% had the right sign. So rev-vdW-DF2 missed our pass mark (0.2 eV and 25%, with differences under 50% off and 85% right in sign). RPBE met it. Trends between faces are barely tested. No measured case had a halogen, a precursor or a large ligand, or was on Mo or a silicide.", "A random 162 steps were searched again on PET-MAD alone, about three times as hard and from another seed. In rev-vdW-DF2 its top was over 0.1 eV lower (about 14% of a typical barrier) in 24, and that much higher in 11. Only 10 of the lower ones were converged saddles that lead to the products, and those were at most 0.5 eV lower.", "As a test of the program alone, VASP made r²SCAN+rVV10 single points on the same structures for 1099 steps of smaller fragments without spin. Its barriers differed from our DFT code's by a mean 0.004 eV (0.6% of their mean size), and by at most 0.03."], "outcome": "The top is a saddle that was converged on DFT's forces, with a negative curvature along its mode. DFT relaxations from its two sides gave the structures before and after it. Those could stop at 0.05 eV/Å, so either may be a shelf and no true minimum.", "top_above_the_reactants_eV": {"rev-vdW-DF2": 1.47, "r²SCAN+rVV10": 1.43, "optB88-vdW": 1.52, "RPBE": 1.78, "range": "0.35 eV, 23% of their mean size (0.09 eV without RPBE)"}, "top_above_the_free_molecule_eV": {"rev-vdW-DF2": 0.86, "r²SCAN+rVV10": 0.61, "optB88-vdW": 0.87, "RPBE": 1.82, "range": "1.21 eV, 116% of their mean size (0.26 eV without RPBE)", "signs": "agree"}, "reaction_energy_eV": {"rev-vdW-DF2": 0.72, "r²SCAN+rVV10": 0.54, "optB88-vdW": 0.78, "RPBE": 1.07, "range": "0.53 eV, 68% of their mean size (0.24 eV without RPBE)", "signs": "agree"}, "rates": {"about": "By transition-state theory, at kT/h over the highest in free energy of the top and the two sides, with no tunnelling, diffusion or count of equivalent paths. Where two fragments meet, a constant is per site, and is to be multiplied by both coverages. The adsorbate's atoms vibrate harmonically on a rigid slab, with imaginary modes and those under 50 cm⁻¹ raised to that, which understates the entropy of what is loosely bound.", "°C": [200, 300, 400], "forward": {"rev-vdW-DF2_zero_point_change_to_the_top_eV": -0.04, "rev-vdW-DF2_prefactor_over_the_top_at_300_°C_per_s": "4.4e+11", "log10_rate_constant_per_s": {"rev-vdW-DF2": [-3.7, -1.0, 0.9], "r²SCAN+rVV10": [-3.2, -0.6, 1.2], "optB88-vdW": [-4.1, -1.4, 0.6], "RPBE": [-7.0, -3.7, -1.4], "range": [3.8, 3.1, 2.6], "range_without_RPBE": [0.9, 0.8, 0.6]}}, "backward": {"rev-vdW-DF2_zero_point_change_to_the_top_eV": -0.01, "rev-vdW-DF2_prefactor_over_the_top_at_300_°C_per_s": "8.9e+12", "log10_rate_constant_per_s": {"rev-vdW-DF2": [5.0, 6.4, 7.4], "r²SCAN+rVV10": [3.5, 5.2, 6.4], "optB88-vdW": [5.2, 6.6, 7.5], "RPBE": [5.4, 6.7, 7.6], "range": [1.9, 1.5, 1.2], "range_without_RPBE": [1.7, 1.4, 1.1]}}, "from_the_gas": {"about": "Of an ideal gas that is trapped at every collision, and then either leaves or takes this step, on 15 sites a nm².", "collisions_per_site_and_s_at_10_Pa": [12000.0, 11000.0, 10000.0], "log10_chance_per_collision": {"rev-vdW-DF2": [-13.9, -12.2, -11.0], "r²SCAN+rVV10": [-11.3, -10.1, -9.2], "optB88-vdW": [-14.1, -12.4, -11.1], "RPBE": [-24.2, -20.7, -18.3], "range": [12.9, 10.6, 9.1], "range_without_RPBE": [2.8, 2.3, 1.9]}}}, "in_rev-vdW-DF2": {"apart": {"HCOOH*": "O to 1 Pt", "CHOH*": "C to 2 Pt", "O*": "O to 3 Pt"}, "along_the_path": {"before": {"eV_against_the_top_on_the_structures_mesh": -0.99, "parting_O1–C2_Å": 1.29, "bonded": "O to 1 Pt; C to 1 Pt"}, "top": {"eV_against_the_top_on_the_structures_mesh": 0.0, "parting_O1–C2_Å": 2.21, "bonded": "O to 2 Pt; C to 1 Pt"}, "after": {"eV_against_the_top_on_the_structures_mesh": -0.61, "parting_O1–C2_Å": 3.44, "bonded": "O to 3 Pt; C to 1 Pt"}}, "at_the_top": {"bonds_to_the_slab_Å": {"O1–Pt(s)": [2.03, 2.03], "C2–Pt(s)": [1.94]}, "own_bonds_Å": {"C2–H3": 1.1, "C2–O4": 1.3, "O4–H5": 1.0}, "bader_charge_e": -0.37, "bader_charges_e": {"O1": -0.69, "C2": 0.71, "H3": 0.12, "O4": -1.07, "H5": 0.56}, "work_function_eV": {"clean": 5.95, "with_it": 5.7}, "d_band_centre_of_the_bonded_atoms_when_clean_eV": -2.18, "largest_move_of_a_slab_atom_Å": 0.16, "wavenumbers_cm-1": "247i 104 127 267 317 368 461 592 638 913 1163 1315 1356 3033 3081", "structure_Å": "O1 0.00 0.00 1.48; C2 -2.12 -0.30 2.02; H3 -2.01 0.63 2.60; O4 -2.12 -1.35 2.79; H5 -2.25 -2.17 2.22; Pt(s) 0.02 -1.45 0.06; Pt(s) -0.32 1.41 0.06; Pt(s) -2.60 -0.29 0.14"}}, "notes": ["No barrier was sought between the gas and its adsorbed state."], "run_times": ["a search for a fragment's poses with the learned potential PET-MAD (81 atoms): 864 s on 16 vCPUs (Intel Xeon).", "a search for a step's saddles with the learned potential PET-MAD (81 atoms): 2,146 s on 16 vCPUs (Intel Xeon).", "rev-vdW-DF2 search for a saddle and its ends in our DFT code, with the learned potential PET-MAD choosing the steps, 2 runs (81 atoms): 1,062 to 1,131 s each on 16 vCPUs (AMD EPYC, Intel Xeon).", "rev-vdW-DF2 relaxation of a slab in our DFT code (76 atoms): 85 s on 16 vCPUs (Intel Xeon).", "rev-vdW-DF2 single point on a slab in our DFT code, with a search for lower electronic states, 3 runs (76 to 81 atoms): 26 to 482 s each on 16 vCPUs (AMD EPYC).", "r²SCAN+rVV10 single point on a slab in our DFT code, with a search for lower electronic states, 2 runs (76 to 81 atoms): 201 to 318 s each on 16 vCPUs (AMD EPYC, Intel Xeon).", "optB88-vdW single point on a slab in our DFT code, with a search for lower electronic states, 2 runs (76 to 81 atoms): 106 to 289 s each on 16 vCPUs (AMD EPYC, Intel Xeon).", "RPBE single point on a slab in our DFT code, with a search for lower electronic states, 2 runs (76 to 81 atoms): 86 to 88 s each on 16 vCPUs (Intel Xeon).", "searches for saddles and their ends with a learned potential, and not DFT (81 atoms): 14 s on one shared H100.", "rev-vdW-DF2 force constants of an adsorbate by finite differences in our DFT code (81 atoms): 987 s on 16 vCPUs (AMD EPYC)."]}